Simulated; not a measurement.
{"formula": "ScAl7N8", "space_group": "Cm", "property": "vacancy", "of": {"defect": "N vacancy", "site": ["N", "4b", 0.0329, 0.2643, 0.1804], "charge": 0}, "method": {"name": "r²SCAN supercell, relaxed in a fixed cell", "program": "dft", "known_error": "In 25 pure metals the vacancy's energy was 0.3 eV from the measured one on average and up to 1.1 eV off, and five vacancies other than O's in compounds with a gap were 0.2 to 1.1 eV too low; no alloy or metallic compound was checked, and of magnetic compounds only two oxides, whose O vacancies were 0.3 and 0.9 eV too high."}, "notes": ["It is in a supercell of 96 atoms that repeats every 10.0 Å.", "In the compound the chemical potential of N is at most its element's, and wherever it is lower, the vacancy costs less by as much.", "Only the neutral defect was calculated, though in a crystal with a gap a charged one may cost less.", "An element's sites are numbered in the order in which the structure lists them.", "The remaining notes are on the crystal's structure and ground state.", "The gap in r²SCAN is typically 20 to 30% too narrow, by our tests."], "values": {"formation_energy_with_its_atom_put_in_its_element_eV": 5.15, "the_same_with_no_atom_moved_eV": 5.55, "element_as": "N₂ molecules", "change_of_net_moment_muB": 1.0}, "structure": {"cell": {"a": 10.037, "b": 6.321, "c": 7.426, "beta": 132.42}, "sites": [["Sc", "2a", 0, 0, 0], ["Al", "2a", 0.0914, 0, 0.6677], ["Al", "2a", 0.5068, 0, 0.0055], ["Al", "2a", 0.5827, 0, 0.6645], ["Al", "4b", 0.2544, 0.253, 0.5017], ["Al", "4b", 0.3413, 0.2476, 0.1728], ["N", "2a", 0.2063, 0, 1.0004], ["N", "2a", 0.2828, 0, 0.6683], ["N", "2a", 0.7004, 0, 0.0034], ["N", "2a", 0.762, 0, 0.6476], ["N", "4b", 0.0329, 0.2643, 0.1804], ["N", "4b", 0.4455, 0.2523, 0.5033]], "relaxed_in": "r²SCAN", "starting_structure": "an ordered model of a disordered alloy, made by putting other elements into a structure from the Materials Project or the Crystallography Open Database and relaxing it with the learned potential PET-OMat"}, "ground_state": {"method": "r²SCAN", "program": "dft", "energy_above_hull_meV_per_atom": 84, "magnetic_order": "none"}, "notes_on_the_results": {"notes": ["Of the sites that DFT relaxed, the cheapest is N5.", "Relaxing moves the nearest atoms: 3 Al by under 0.01 Å on average; 1 Sc by 0.17 Å inwards.", "The crystal's gap in r²SCAN is 4.65 eV, and the vacancy leaves 2.0 electrons in it, about 0.8 eV above the valence band, and 1.0 electrons in it, about 2.9 eV above the valence band, and 3.0 empty states in it, about 4.0 eV above the valence band.", "A learned potential (PET-OMat) gave DFT its first guesses, and found no other low minimum by pushing the atoms around this vacancy. Also relaxed: N4, 0.09 eV higher (its largest move is Sc's 0.15 Å and its highest filled level lies about 2.9 eV above the valence band); N1, 0.42 eV higher (its largest move is Sc's 0.19 Å and its highest filled level lies about 3.0 eV above the valence band); N3, 1.03 eV higher (its largest move is Al's 0.16 Å and its highest filled level lies about 3.2 eV above the valence band); N2, 1.12 eV higher; N6, 1.18 eV higher."]}, "run_times": {"this_property": ["The learned potential PET-OMat, relaxations of a supercell with a vacancy (95 atoms, 6 defect positions): 1.9 min on 16 vCPUs (AMD EPYC).", "r²SCAN relaxation in a fixed cell, 13 runs (6 k-points): from 23 s (96 atoms, 4 steps) to 52 s (95 atoms, spin-polarised, 6 steps) on 16 vCPUs (AMD EPYC), summing to 7.5 min.", "r²SCAN single point, 20 runs (95 atoms, spin-polarised): from 24 s (6 k-points) to 1.7 min (3×3×3 k-mesh) on 16 vCPUs (AMD EPYC), summing to 12 min.", "r²SCAN single point, 2 runs (16 atoms): 9 s (36 k-points) and 15 s (162 k-points) on 4 vCPUs (AMD EPYC).", "Together these used 5.7 vCPU-hours.", "Its runs, timed or not, include those on the perfect crystal, but not any shared ones behind its element's energy."]}}